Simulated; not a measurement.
{"property": "capture of carriers at a defect's level", "host": "crystalline InGaZnO₄, with Ga and Zn ordered in rows", "formula": "InGaZnO4", "space_group": "P2/m", "defect": "Sn on a site of Ga next to an interstitial H", "symbol": "Sn_Ga–H_i", "level": "(+1/0)", "method": "Every value is calculated by DFT, and not measured, in our plane-wave PAW DFT code. Each is under its method's name: the screened hybrid HSE06; DD-r²SCAN, which is r²SCAN with a share of 1/ε∞ = 0.247 of unscreened exact exchange; the middle-range hybrid HISS; or plain r²SCAN, whose gap is too narrow. The cell has 168 sites, on r²SCAN's lattice, with one mean-value k-point and smooth cutoffs centred on 510 eV (HSE06 and HISS) and 540 eV (DD-r²SCAN and r²SCAN). Each charge's start came from a search of many sites, shapes and spins in r²SCAN and HSE06, on an earlier build. HSE06 relaxed those starts. To find two states that a downhill path joins, one charge's structure is then given the other charge and relaxed. Each method relaxed both states at those spins, and followed each along the line through the minima, with closed shells kept unpolarised. Lower electronic states were searched for at both minima's structures, and not at the other points. The points take a looser SCF tolerance than the default, which moved a test's energy by under 0.2 meV. Where the carrier leaves its orbital on the defect, the difference of the two curves is extended as a straight line. Levels have Kumagai and Oba's correction (Phys. Rev. B 89, 195205), and count from that method's own band edges. The ions beyond the cell are added, as a second vibration that a point charge displaces, to the relaxation energies, Huang–Rhys factors, light, barriers and cross-sections. Cross-sections follow Alkauskas, Yan and Van de Walle (Phys. Rev. B 90, 075202), on each method's anharmonic curves. All take HSE06's electron–phonon coupling with the bands within 26 meV of the edge, uncorrected for the cell's charge, and a point charge's Sommerfeld factor at HSE06's harmonic mean mass. That analysis is by our own code. There is no spin–orbit coupling, dispersion term, vibrational entropy or narrowing of the gap by vibrations.", "lab_check": {"result": "This kind missed most of the marks that were set before it was compared with measurements. Only its levels passed. The figures are HSE06's, mostly for Si, Ge and GaN, and no gate oxide or silicon nitride was checked.", "levels": "Passed in HSE06 and DD-r²SCAN, and missed in the other two. 55 of 57 were found, and missed by 0.13 eV on average (10% of the gap), and by up to 0.67. DD-r²SCAN's missed by 0.13, HISS's by 0.18 and r²SCAN's by 0.28. Differences within a host missed by 0.14 eV, which is 90% of their mean size, though those over 0.2 eV had the right sign in 93% of pairs. The only three in oxides (Ga₂O₃ and ZnO) were all about 0.4 eV too shallow (34 to 71% of their depth). HSE06's gaps of GaN and AlN are 8% too narrow, and the other hybrids' 5 to 16% too wide. Oxides' gaps may be further off.", "relaxation_energies": "Missed. 20 were too large by 0.17 eV on average (53% of the measured mean), as an offset and not a factor, and the other hybrids' were larger still. In GaN about 0.07 eV of that comes from how the measured ones are defined. Changes within a host were good to 28%, and those over 0.1 eV had the right sign in 96% of pairs. Ten phonon energies were 37% too low, largely as they leave out the ions beyond the cell.", "light": "Missed. All 16 energies were too low, by 0.45 eV on average (17%; DD-r²SCAN's missed by 12% and HISS's by 11%) and by up to 1.3 in ZnO, though changes over 0.2 eV within a host all had the right sign. Ten widths in GaN were within 11% on average, but their order was unreliable.", "cross_sections": "Missed badly. 30 of 44 got a value. The 16 that release under three times their relaxation energy were off by a median factor of 10, and by up to 10⁵. The other 14 were off by a median factor of about 6,000, and by up to 10¹⁰ or more, nearly all too low, as were all 7 at attractive centres.", "barriers": "Missed. The cross-sections' own had a value for only 11, which missed by 0.02 eV on average, or as much as their size. Of the 16 classical barriers on the curves, 8 were under 0.1 eV, and the rest were 0.12 to 2.3 eV. So a high barrier or a small cross-section here doesn't show that the real capture is slow."}, "known_error": "A random sample, of 69 levels of 25 defects, was repeated in HSE06 in a cell about twice as large, at one k-point. In gaps over 2 eV the levels moved by 0.3% of the gap on average, the relaxation energies by 1.5% of their mean and the barriers by 5% of theirs. In narrower gaps those were 1.3%, 7% and 27%, the last mostly in a few cases. Cross-sections typically moved under twofold, but at worst by over 10⁵ (in Ge). By the later, fuller set of those repeats, about one in nine distances between the minima, and one in seven Huang–Rhys factors, moved by 10% or more. Searching 26 crossings in all coordinates changed their barriers by about 20% of their mean, and lowered 5 by over 0.1 eV. In a small cell, VASP's HSE06 repeated 172 sums of the two relaxation energies to 0.3% of their mean in the wider gaps, and to 0.5% in the narrower. In one more it ended in another electronic state, and was 55% higher. A barrier that rests on an extended curve is rough. Searching 61 defects again, with three times the random moves, found a lower state at 7 of their 183 stable charges (4%).", "definitions": "Q is the mass-weighted distance along the straight line from the higher charge's minimum (x = 0) to the lower's (x = 1). A charge's relaxation energy is its energy at the other's structure above its own minimum. Its phonon energy is from the cell's curvature along Q about that minimum, and its Huang–Rhys factor counts the phonons in its relaxation. A barrier on the curves is the least classical energy at which the two states meet, with the carrier at its band's edge. Tunnelling or a crossing off the line can make a real activation energy far lower, and a repulsive centre's field adds to it. Marcus's is (released − λ)²/4λ, for the mean relaxation energy λ, where the two are within twofold. A capture is inverted if it releases more than the final charge's relaxation energy. Light's energies are vertical ones, between the level and that band's edge. They're given where they lie in the gap and both charges keep the carrier on the defect, and don't show that it glows. A width is at half height, for a Gaussian. It takes one vibration along the line for all those in the cell, and so is narrower than they would give wherever soft and stiff ones both take part. A cross-section is for direct capture by many phonons alone, into one final structure, and is the coefficient over √(3kT/m), with the density-of-states mass. It leaves out capture through excited or hydrogen-like states, other vibrations, Auger capture and light, so a real one can be far larger. The carrier is taken to be in its band, though many oxides trap holes by themselves. A host's atom between the sites, with an empty site beside it, has sometimes just swung aside by about 1 Å, with its bonds whole. A small v is a vacancy.", "notes_with_values_in_HSE06_unless_they_name_another_method": ["Some of these results are doubtful; see the notes after them."], "band_gap_eV": {"HSE06": 3.02, "DD-r²SCAN": 4.08, "HISS": 4.04, "r²SCAN": 1.79}, "level_above_valence_band_eV": {"HSE06": 1.27, "DD-r²SCAN": 1.82, "HISS": 1.78, "r²SCAN": 0.43}, "distance_between_the_minima_u½Å": {"HSE06": 3.57, "DD-r²SCAN": 3.82, "HISS": 3.97, "r²SCAN": 3.12}, "longest_move_of_an_atom_Å": {"HSE06": 0.67, "DD-r²SCAN": 0.73, "HISS": 0.78, "r²SCAN": 0.39}, "part_of_each_relaxation_energy_from_ions_beyond_the_cell_eV": 0.26, "states": [{"charge": 1, "net_spin_μB": 1, "structure_in_HSE06": "One Sn lies on a 5-fold site of Ga, with 5 O at 1.97 to 2.13 Å and 1 H at 2.25 Å. One H lies between the sites, with 2 Zn at 2.06 Å, 6 O at 2.14 to 2.41 Å and 1 Sn at 2.25 Å. Those two atoms are 2.25 Å apart.", "relaxation_energy_eV": {"HSE06": 1.11, "DD-r²SCAN": 1.25, "HISS": 1.38, "r²SCAN": 0.75}, "phonon_energy_meV": {"HSE06": 24, "DD-r²SCAN": 25, "HISS": 26, "r²SCAN": 21}, "Huang_Rhys_factor": {"HSE06": 39.0, "DD-r²SCAN": 44.0, "HISS": 48.0, "r²SCAN": 27.0}}, {"charge": 0, "net_spin_μB": 0, "structure_in_HSE06": "One Sn lies on a 5-fold site of Ga, with 1 H at 1.76 Å and 5 O at 2.02 to 2.15 Å. One H lies between the sites, with 1 Sn at 1.76 Å, 2 Zn at 1.90 to 1.91 Å and 3 O at 2.17 to 2.28 Å. Those two atoms are 1.76 Å apart.", "relaxation_energy_eV": {"HSE06": 1.61, "DD-r²SCAN": 1.84, "HISS": 2.0, "r²SCAN": 1.17}, "phonon_energy_meV": {"HSE06": 34, "DD-r²SCAN": 33, "HISS": 33, "r²SCAN": 33}, "Huang_Rhys_factor": {"HSE06": 44.0, "DD-r²SCAN": 51.0, "HISS": 56.0, "r²SCAN": 31.0}}], "electron_capture": {"reaction": "Sn_Ga–H_i(+1) + e⁻ → Sn_Ga–H_i(0)", "centre": "attractive", "energy_released_eV": {"HSE06": 1.75, "DD-r²SCAN": 2.26, "HISS": 2.27, "r²SCAN": 1.36}, "barrier_on_the_curves_eV": {"HSE06": 0.0, "DD-r²SCAN": 0.03, "HISS": 0.01, "r²SCAN": 0.01}, "Marcus's_barrier_eV": {"HSE06": 0.03, "DD-r²SCAN": 0.08, "HISS": 0.05, "r²SCAN": 0.04}, "emitted_light_eV": {"HSE06": 0.14, "DD-r²SCAN": 0.42, "HISS": 0.27, "r²SCAN": 0.19}, "absorbed_light_that_frees_the_carrier_eV": {"HSE06": 2.86, "DD-r²SCAN": 3.51, "HISS": 3.65}, "doubts_on_the_cross_section": "A value over 1.7e-13 cm² passes what s-wave scattering allows at 300 K, so it only shows that the capture is very fast.", "direct_multiphonon_cross_section_at_300_K_cm²": {"HSE06": 1e-12, "DD-r²SCAN": 5.8e-13, "HISS": 9.4e-13}, "its_range_among_the_hybrids_in_decades": 0.2, "in_HSE06": {"coupling_eV_per_u½Å": 0.1, "coupling_taken_at": "Sn_Ga–H_i(0)", "Sommerfeld_factor_at_300_K": 6.9, "coefficient_at_300_K_cm³_per_s": 2.3e-05, "cross_section_cm²": {"150 K": 2.2e-12, "450 K": 6e-13}, "its_activation_energy_near_300_K_eV": -0.03}}, "hole_capture": {"reaction": "Sn_Ga–H_i(0) + h⁺ → Sn_Ga–H_i(+1)", "centre": "neutral", "energy_released_eV": {"HSE06": 1.27, "DD-r²SCAN": 1.82, "HISS": 1.78, "r²SCAN": 0.43}, "barrier_rests_on_an_extended_curve_in": "r²SCAN", "barrier_on_the_curves_eV": {"HSE06": 0.01, "HISS": 0.05, "r²SCAN": 0.06}, "Marcus's_barrier_eV": {"HSE06": 0.0, "DD-r²SCAN": 0.01, "HISS": 0.0, "r²SCAN": 0.07}, "emitted_light_eV": {"HSE06": 0.16, "DD-r²SCAN": 0.57, "HISS": 0.39}, "its_width_at_0_K_eV": {"DD-r²SCAN": 0.44}, "absorbed_light_that_frees_the_carrier_eV": {"HSE06": 2.88, "DD-r²SCAN": 3.66, "HISS": 3.77, "r²SCAN": 1.6}, "doubts_on_the_cross_section": "The coupling along the line is very weak, as it is where symmetry forbids it, so other vibrations, or a band just past the edge, may carry the capture.", "direct_multiphonon_cross_section_at_300_K_cm²": {"HSE06": 9.9e-17, "DD-r²SCAN": 6.3e-18, "HISS": 3.9e-17}, "its_range_among_the_hybrids_in_decades": 1.2, "in_HSE06": {"coupling_eV_per_u½Å": 0.0015, "coupling_taken_at": "Sn_Ga–H_i(+1)", "Sommerfeld_factor_at_300_K": 1.0, "coefficient_at_300_K_cm³_per_s": 8.1e-10, "cross_section_cm²": {"150 K": 1.4e-16, "450 K": 7.9e-17}, "its_activation_energy_near_300_K_eV": -0.01}}, "agreement_between_methods": {"the_level_lies": {"in the gap's lower half": "HSE06, DD-r²SCAN, HISS and r²SCAN"}, "the_lower_barrier_on_the_curves_is": {"neither, within 0.05 eV or both too high": "HSE06, HISS and r²SCAN", "the electron's": "DD-r²SCAN"}, "the_electron's_capture_is": {"inverted": "HSE06, DD-r²SCAN, HISS and r²SCAN"}, "the_hole's_capture_is": {"inverted": "HSE06, DD-r²SCAN and HISS", "not inverted": "r²SCAN"}, "range_of_λ_among_the_hybrids_as_percent_of_its_mean": 21}, "atoms_in_HSE06": {"orbital_that_takes_the_carrier": "By Löwdin's projections at x = 0.5 and one k-point, which can make like atoms differ, it has 38% on H1 (mostly s), 8% on O8 (mostly p), 8% on O3 (mostly p), 7% on O2 (mostly p) and 6% on Sn1 (mostly p), and 2% on the half of the atoms that is furthest from the defect.", "bonds_and_near_distances_that_change_most_Å_from_+1_to_0": ["Sn1–H1 2.254 → 1.762", "Zn2–H1 2.063 → 1.903", "Zn1–H1 2.060 → 1.905", "Ga1–O9 2.196 → 2.348", "Ga2–O10 2.193 → 2.308", "O2–Zn3 2.361 → 2.253"], "columns": "atom | place at x = 0, in Å from the defect's middle | move to x = 1, in Å | moments at x = 0 and 1, in μB | Bader charges likewise", "nearest_atoms": ["Sn1 | 0.89 0.51 -0.47 | -0.14 -0.09 -0.01 | 0.07 0.00 | 2.50 2.42", "H1 | -0.89 -0.51 0.47 | 0.12 0.07 -0.65 | 0.39 0.00 | -0.05 -0.45", "O1 | 2.58 1.49 -0.73 | -0.10 -0.06 -0.01 | 0.00 0.00 | -1.32 -1.32", "O2 | -0.77 1.59 -0.69 | -0.03 0.16 -0.06 | 0.05 0.00 | -1.31 -1.34", "O3 | 1.00 -1.47 -0.69 | 0.13 -0.11 -0.07 | 0.05 0.00 | -1.31 -1.34", "O4 | 0.93 0.54 1.55 | 0.00 0.00 0.02 | 0.05 0.00 | -1.32 -1.33", "Zn1 | -2.46 0.50 -0.39 | 0.06 -0.01 -0.02 | 0.05 0.00 | 1.35 1.35", "Zn2 | -0.80 -2.38 -0.39 | 0.03 0.05 -0.01 | 0.05 0.00 | 1.35 1.35", "O5 | 0.94 0.54 -2.59 | -0.04 -0.03 -0.03 | 0.00 0.00 | -1.33 -1.34", "O6 | -2.37 0.54 1.61 | 0.00 0.01 -0.02 | 0.07 0.00 | -1.29 -1.30", "O7 | -0.72 -2.33 1.61 | 0.01 -0.01 -0.01 | 0.07 0.00 | -1.29 -1.30", "O8 | -2.49 -1.44 -0.81 | -0.06 -0.04 -0.03 | 0.07 0.00 | -1.31 -1.33", "In1 | -2.41 -1.39 2.61 | 0.01 0.01 -0.05 | 0.01 0.00 | 1.98 1.98", "Zn3 | -0.80 1.50 -3.05 | -0.01 0.04 0.05 | 0.00 0.00 | 1.35 1.36", "Ga1 | 2.63 -2.38 -0.43 | 0.06 -0.04 0.04 | 0.01 0.00 | 1.99 1.98", "Ga2 | -0.74 3.47 -0.44 | 0.00 0.08 0.02 | 0.01 0.00 | 1.99 1.98", "O9 | 2.61 -2.32 -2.63 | 0.06 -0.04 -0.12 | 0.01 0.00 | -1.33 -1.34", "O10 | -0.70 3.42 -2.63 | 0.00 0.07 -0.09 | 0.00 0.00 | -1.33 -1.34"]}, "curves_in_HSE06": {"columns": "x | Q in u½Å | the cell's energy in eV above its own minimum, of Sn_Ga–H_i(+1) | of Sn_Ga–H_i(0). Brackets mark a point that the curve leaves out, as one charge's electrons are changing their state there or before it, and a dash one that wasn't obtained.", "points": ["-1.71 | -6.11 | 2.559 | –", "-1.26 | -4.50 | 1.386 | (3.806)", "-0.82 | -2.92 | 0.596 | (3.007)", "-0.40 | -1.44 | 0.145 | 2.220", "0.00 | 0.00 | 0.000 | 1.354", "0.17 | 0.60 | 0.024 | 1.001", "0.33 | 1.19 | 0.096 | 0.676", "0.50 | 1.79 | 0.214 | 0.399", "0.67 | 2.38 | 0.378 | 0.185", "0.83 | 2.98 | 0.588 | 0.048", "1.00 | 3.57 | 0.845 | 0.000", "1.29 | 4.60 | 1.392 | 0.151", "1.57 | 5.62 | (1.991) | 0.598", "1.88 | 6.71 | – | 1.370", "2.24 | 8.01 | – | 2.520"]}, "host_crystal": {"primitive_cell_Å": ["6.6346 0.0248 0.0275", "-1.6479 2.8543 0.0000", "1.6985 0.9806 8.6074"], "supercell_matrix": [[-2, -3, 1], [0, 3, -1], [-1, -3, -1]], "nearest_image_Å": 13.2, "means_over_directions_in_r²SCAN": {"optical_permittivity": 4.05, "static_permittivity": 11.9, "mean_longitudinal_optical_phonon_meV": 70}, "masses_of_one_band_and_valley_in_HSE06": {"electron": {"density_of_states": 0.25, "harmonic_mean": 0.25}, "hole": {"density_of_states": 2.1, "harmonic_mean": 1.7}}}, "notes_on_the_results": {"notes_with_values_in_HSE06_unless_they_name_another_method": ["This Sn_Ga–H_i(+1) lies 0.96 eV above the lowest that was found at that charge, and so is metastable. The level between the two charges' lowest states is at 2.23 eV from the valence band's edge.", "Sn_Ga–H_i(+1) is never the lowest charge (a negative U), by at least 0.64 eV: +2 and 0 are equal at 2.87 eV from the valence band's edge.", "In the search for starts this pair at +1 and 0 lay above its separated parts at every Fermi level, so there it isn't bound, and would last only while they can't move.", "In HSE06, DD-r²SCAN and HISS an atom moves by over 0.6 Å, so one straight vibration describes the change only roughly.", "In r²SCAN an atom ended over 0.25 Å from its start, so the values are for another structure than HSE06's.", "In r²SCAN the curves leave out one or more points at or between the minima, from where the energy or slope breaks from their trend, so barriers beyond that are less sure."]}, "run_times": ["HSE06 relaxation and search for lower electronic states in our DFT code, 4 runs (169 atoms): 24 to 32 s each on one H100.", "HSE06 in our DFT code: both charges' relaxations, the points of both curves, and the searches for lower electronic states (169 atoms): 219 s on one H100.", "HSE06 relaxation of the perfect supercell, and band edges in the primitive cell, in our DFT code (168 atoms): 20 s on one H200.", "HSE06 electron–phonon couplings with the band edges in our DFT code (169 atoms): 159 s on one H100.", "DD-r²SCAN in our DFT code: both charges' relaxations, the points of both curves, and the searches for lower electronic states (169 atoms): 287 s on one H100.", "DD-r²SCAN relaxation of the perfect supercell, and band edges in the primitive cell, in our DFT code (168 atoms): 27 s on one H200.", "HISS in our DFT code: both charges' relaxations, the points of both curves, and the searches for lower electronic states (169 atoms): 315 s on one H100.", "HISS relaxation of the perfect supercell, and band edges in the primitive cell, in our DFT code (168 atoms): 41 s on one H200.", "r²SCAN in our DFT code: both charges' relaxations, the points of both curves, and the searches for lower electronic states (169 atoms): 1,403 s on 32 vCPUs (AMD EPYC 9755).", "r²SCAN relaxation of the perfect supercell, and band edges in the primitive cell, in our DFT code (168 atoms): 18 s on 32 vCPUs (AMD EPYC)."]}